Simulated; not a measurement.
{"formula": "NaPbScF6", "space_group": "P-31c", "property": "Bader charges", "method": {"name": "r²SCAN, with Bader's analysis of the density", "program": "our DFT code", "known_error": "In our tests on over 100 crystals, our DFT code's and VASP's mean charges of an element differed by 0.01 e in the median, and by about 0.3 e at most, in perchlorates, where our DFT code's match a calculation with all the electrons."}, "notes": ["A Bader charge is not an oxidation state: in a salt it's usually smaller, and in an alloy it also counts how the atoms share the space.", "Our own script averages the atoms' charges, and gives any maximum of the density on a bond between two like atoms of a non-metal or metalloid to those atoms.", "The values leave out spin–orbit coupling.", "The remaining notes are on the crystal's structure and ground state.", "The gap of a halide in r²SCAN is typically 25 to 35% too narrow, by our tests.", "With spin–orbit coupling a gap in r²SCAN is usually too narrow, so it needn't be nearer the real one than the gap without."], "structure": {"cell": {"a": 5.669, "c": 10.182}, "sites": [["Na", "2c", "1/3", "2/3", 0.25], ["Pb", "2b", 0, 0, 0], ["Sc", "2d", "2/3", "1/3", 0.25], ["F", "12i", 0.0333, 0.3732, 0.64]], "relaxed_in": "r²SCAN", "starting_structure": "a calculated one from the Alexandria database"}, "values": {"mean_charges_e": {"Na": 0.9, "Pb": 1.66, "Sc": 2.24, "F": -0.8}, "mean_basin_volumes_Å3": {"Na": 8.0, "Pb": 22.7, "Sc": 8.1, "F": 17.0}}, "ground_state": {"method": "r²SCAN", "program": "our DFT code", "energy_above_hull_meV_per_atom": 24, "magnetic_order": "none"}, "run_times": {"this_property": ["Our DFT code, r²SCAN single point with Bader charges (18 atoms, 196 k-points): 31 s on 4 vCPUs (Intel Xeon)."]}}